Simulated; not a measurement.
{"formula": "LaMgFeSnO6", "space_group": "Pc", "property": "Mössbauer parameters", "of": {"nucleus": "119Sn"}, "method": {"name": "r²SCAN", "program": "dft", "known_error": "In our tests its isomer shifts missed 27 measured ones by 0.12 mm/s on average, and its splittings were typically a quarter off, and too large for tin(II)."}, "notes": ["Those differ slightly, which adds to the error of any difference between the runs, and can by itself fail a check.", "The parameters are for atoms at rest. Velocities are for the γ ray of 23.87 keV. They are calculated without the U, on the structure and in the magnetic order that r²SCAN+U gave. The splitting has the sign of eQVzz, for the excited level's tabulated quadrupole moment Q of −132 mb (Stone, IAEA, INDC(NDS)-0833, 2021).", "The hyperfine field rests on the calculated magnetic order, leaves out its orbital and dipolar parts, and isn't given as a value. At Sb in Pd₂MnSb it was 15% too large (Phys. Rev. C 13, OSTI 7362589).", "The isomer shift is against CaSnO₃ or SnO₂, from the density at the nucleus by a straight line that is fitted to the measured shifts of 27 sites. How well it ranks similar crystals hasn't been tested.", "Spin–orbit coupling is left out, which can move the gradients at and beside Sn. In our tests it moved some heavy elements' by next to nothing, and Bi's in Bi₂Se₃ by over half.", "The gradients are those of the magnetic state, whose order, uneven filling of the orbitals or slight distortion can give a site a gradient or an asymmetry that the structure's symmetry forbids.", "The remaining notes are on the crystal's structure and ground state.", "In our tests on oxides, the gap in r²SCAN with a U missed measured ones by 0.5 eV on average, and was about as often too wide as too narrow.", "r²SCAN+U can choose the wrong magnetic order, or give one to a crystal that really has none."], "values": {"sites": {"Sn": {"isomer_shift_mm_per_s": 0.2, "quadrupole_splitting_mm_per_s": -0.23, "Vzz_1e21_V_per_m2": 2.75, "asymmetry": 0.42, "Vzz_axis": "at 81° to its shortest bond (to O)", "contact_hyperfine_field_T": null}}}, "structure": {"cell": {"a": 5.405, "b": 5.596, "c": 9.48, "beta": 124.35}, "sites": [["Mg", "2a", 0, 0.1913, 0], ["La", "2a", 0.4612, 0.2876, 0.501], ["Fe", "2a", 0.2233, 0.2485, 0.7524], ["Sn", "2a", 0.7206, 0.2502, 0.2487], ["O", "2a", 0.0637, 0.0188, 0.3159], ["O", "2a", 0.3434, 0.4438, 0.1882], ["O", "2a", 0.4347, 0.0279, 0.6902], ["O", "2a", 0.6148, 0.2788, 1.001], ["O", "2a", 0.8828, 0.1944, 0.5035], ["O", "2a", 0.9737, 0.442, 0.8148]], "relaxed_in": "r²SCAN+U (U = 2.5 eV on Fe)", "starting_structure": "a guess, made by putting other elements into a known structure and scaling its cell"}, "ground_state": {"method": "r²SCAN+U", "program": "dft", "energy_above_hull_meV_per_atom": 133, "magnetic_order": "antiferromagnetic"}, "notes_on_the_results": {"notes": ["At Sn the calculation gives a contact hyperfine field of size 2.7 T.", "By Löwdin's projections, Sn's valence shell holds 0.82 s and 1.56 p electrons, of which the p orbital along the axis of Vzz holds 0.51 electrons, and the two across it 0.53 each on average. These counts move charge from anions to cations, so they compare only between sites with like neighbours, and to about 0.03 electron. In our tests an imbalance of under 0.2 electron followed the gradient poorly. In a few test crystals an s electron was worth about +3.6 mm/s of shift, and a p electron −0.4."]}, "run_times": {"this_property": ["r²SCAN single point, 2 runs (40 atoms, spin-polarised): 20 s (3×3×3 k-mesh) and 80 s (100 k-points) on 16 vCPUs (AMD EPYC).", "r²SCAN single point with electric field gradients (40 atoms, 100 k-points, spin-polarised): 1.8 min on 16 vCPUs (AMD EPYC).", "r²SCAN single point (40 atoms, 100 k-points, spin-polarised): 2.6 min on 16 vCPUs (AMD EPYC).", "Together these used 97 vCPU-minutes."]}}